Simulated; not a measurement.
{"formula": "Zr7Bi", "space_group": "Fm-3m", "property": "electric field gradients and quadrupole couplings", "method": {"name": "r²SCAN", "program": "dft", "known_error": "In our tests on 74 crystals, 83 quadrupole couplings of various elements lay typically 10% from the measured ones, and within 25% four times in five, though small ones can be far off."}, "notes": ["The gradients are for atoms at rest. Vzz is the tensor's principal value of largest size. A coupling is the size of eQVzz/h, for the isotope's tabulated quadrupole moment Q (Stone, IAEA, INDC(NDS)-0833, 2021). A site's number counts its element's sites in the structure's order.", "Spin–orbit coupling is left out, which can move the gradients at and beside Bi. In our tests it moved some heavy elements' by next to nothing, and Bi's in Bi₂Se₃ by over half."], "caution": "Some of these results are doubtful; see the notes after them.", "structure": {"cell": {"a": 9.043}, "sites": [["Zr", "4a", 0, 0, 0], ["Zr", "24d", 0, 0.25, 0.25], ["Bi", "4b", 0.5, 0.5, 0.5]], "relaxed_in": "r²SCAN", "starting_structure": "a calculated one from the Alexandria database"}, "values": {"sites": {"Zr1": {"Vzz_1e21_V_per_m2": 0.0}, "Zr2": {"Vzz_1e21_V_per_m2": -4.82, "asymmetry": 0.88, "Vzz_axis": "along ⟨100⟩", "isotope": "91Zr", "quadrupole_coupling_size_MHz": 20.5, "highest_NQR_line_MHz": 5.54}, "Bi": {"Vzz_1e21_V_per_m2": 0.0}}}, "ground_state": {"method": "r²SCAN", "program": "dft", "energy_above_hull_meV_per_atom": 59, "magnetic_order": "none"}, "notes_on_the_results": {"notes": ["Where the asymmetry is near 1, Vzz's sign and axis say little."]}, "run_times": {"this_property": ["r²SCAN single point with electric field gradients, 2 runs (8 atoms): 11 s (1,024 k-points) and 16 s (13×13×13 k-mesh) on 4 vCPUs (AMD EPYC)."]}}